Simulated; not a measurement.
{"formula": "Pd(NO3)2", "space_group": "P2_1/c", "property": "effective masses", "method": {"name": "r²SCAN+rVV10 without spin–orbit coupling or phonons, as the bare bands' conductivity masses, averaged over each edge's carriers at 300 K", "program": "The DFT code and BoltzTraP2 26.3.1"}, "notes": ["The layers lie in the bc plane.", "A carrier's mass is the harmonic mean over directions.", "The distance to the next band is the least at one k-point, among the states within 0.1 eV of the edge.", "Values are capped at 50 mₑ. A heavier mass is only rough, and the interpolation's noise can make it far too light.", "Coordinates of k are in the reciprocal axes of the conventional cell.", "The remaining notes are on the crystal's structure and ground state.", "In our tests on compounds of Rh, Ir, Pd, Pt or Au with oxygen or a halogen, the gap in r²SCAN+rVV10 was typically 30 to 50% narrower than HSE06's, which may itself be too wide."], "caution": "Some of these results are doubtful; see the notes after them.", "structure": {"cell": {"a": 4.61, "b": 5.93, "c": 8.138, "beta": 108.52}, "sites": [["Pd", "2a", 0, 0, 0], ["N", "4e", 0.2938, 0.1848, 0.3279], ["O", "4e", 0.031, 0.1935, 0.2099], ["O", "4e", 0.3315, 0.1919, 0.9614], ["O", "4e", 0.5014, 0.0684, 0.3171]], "relaxed_in": "r²SCAN+rVV10", "starting_structure": "a calculated one from the Materials Project"}, "values": {"electron_mass_mₑ": 12, "electron_masses_by_direction_mₑ": {"along c": 6.1, "along b": 11, "normal to the bc plane": "over 50"}, "electron_mass_within_layers_mₑ": 7.9, "electron_density_of_states_mass_mₑ": 17, "effective_density_of_conduction_states_at_300_K_per_cm3": 1.8e+21, "conduction_bottom_at": "zone-boundary point k = (0.5, 0, 0)", "distance_to_the_next_conduction_band_eV": 0.0, "hole_mass_mₑ": 4.3, "hole_masses_by_direction_mₑ": {"at 2° from c": 2.3, "along b": 4.2, "at 2° from the normal to the bc plane": 39}, "hole_mass_within_layers_mₑ": 3.0, "hole_density_of_states_mass_mₑ": 8.6, "effective_density_of_valence_states_at_300_K_per_cm3": 6.4e+20, "valence_top_at": "Γ", "distance_to_the_next_valence_band_eV": 0.15}, "ground_state": {"method": "r²SCAN+rVV10", "program": "dft", "energy_above_hull_meV_per_atom": 0, "magnetic_order": "none"}, "notes_on_the_results": {"notes": ["Electrons, whose edge lies at the zone-boundary point k = (0.5, 0, 0): 6.12 mₑ along c, 11.2 along b and 200 normal to the bc plane, with a harmonic mean of 11.6. Within the layers the mass runs from 6.12 mₑ along c to 11.2 along b, with a harmonic mean of 7.91. Their density-of-states mass, with all bands and valleys, is 17.0 mₑ. At the edge's own wavevector, the next band lies 0.27 eV higher. Among the states within 0.1 eV of the edge, that vertical distance falls to zero.", "The valence band comes within 0.02 eV of its top at the zone-boundary point k = (0.5, 0, 0) too.", "HSE06 puts the conduction bottom at Γ, so the electrons' masses may differ from these.", "The gap of these bands, 1.84 eV, is well under HSE06's with spin–orbit coupling, 3.53, so their edges may be other states than the real ones, or have other shapes."], "on_the_method": {"known_error": "We have no test on bands as narrow as its electrons' and holes', whose masses depend strongly on the functional, and whose real carriers often hop as small polarons."}}, "run_times": {"this_property": ["r²SCAN+rVV10 single point with band energies, 5 runs (18 atoms, 54 k-points): from 6 s (bands at 78 k-points) to 16 s (bands at 320 k-points) on 16 vCPUs (AMD EPYC), summing to 59 s.", "BoltzTraP2, band interpolation and Boltzmann transport (18 atoms, 4 bands, 538 irreducible k-points): 6 s on 4 vCPUs (Intel Xeon).", "Together these used 16 vCPU-minutes."]}}